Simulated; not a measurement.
{"formula": "Sr2Pt4InSb3", "space_group": "P-4m2", "property": "optical response and colour of a metal", "method": {"name": "r²SCAN", "program": "dft", "known_error": "In our tests on 21 metals, its reflectance near 633 nm missed the measured one by 4 percentage points in the median, but by 19 to 28 in copper, TiN and AuAl₂, and in an earlier test by 38 in VN."}, "notes": ["The spectrum is that of independent particles, without local fields or spin–orbit coupling. The free electrons' damping isn't calculated, but taken as 0.1 eV. The transitions between bands are smeared by 0.1 eV, and their lifetimes, which would smooth peaks and dips, are left out.", "A reflectance is a flat surface's at normal incidence, and the colour is that of its mirror reflection in daylight. They and ε are means over polarisations. The film is free-standing and has that mean ε, and the sunlight is AM1.5G. The sphere is far smaller than the wavelength, and a value for a range is a mean over photon energy. The dip is the lowest clear local minimum from 390 to 750 nm, and its place is only rough.", "The lowest plasmon is taken as the first energy at which ε₁ rises through zero with an ε₂ under 2, or under 5 if that zero is sharp. The strongest peak of energy loss can lie far higher. Over 8 eV ε₁ often grazes zero, so the plasmon can be many eV wide, and another zero could have counted. Its energy hasn't been tested against measurement."], "values": {"unscreened_plasma_energy_of_free_electrons_eV": 4.58, "least_unscreened_plasma_energy_over_polarisations_eV": 3.75, "polarisation_of_plasmon_and_onset": "across c", "lowest_plasmon_eV": 13.16, "interband_onset_eV": null, "reflectance_percent": {"450 nm": 37, "550 nm": 55, "633 nm": 54, "650 nm": 54}, "permittivity_at_633_nm": {"ε1": -2.8, "ε2": 14}, "dip_in_reflectance": {"wavelength_nm": 410, "reflectance_percent": 33}, "interband_ε2": {"0.5 eV": 53, "0.75 eV": 34, "1 eV": 21, "1.25 eV": 15, "1.5 eV": 15, "2 eV": 14, "3 eV": 6.8, "5 eV": 6.8}, "plasmonic_quality_−ε1/ε2_at_633_nm": 0.2, "colour_CIELAB": {"L*": 78, "a*": -6, "b*": 15, "C*": 16}, "sunlight_absorbed_by_an_opaque_piece_percent": 42, "daylight_through_a_10_nm_film_percent": 35, "width_of_hyperbolic_range_eV": 0.0, "absorption_of_a_small_sphere_in_water_um2_per_um3": {"400 to 700 nm": 26, "700 to 1350 nm": 7.7}, "mean_interband_ε2_from_800_to_2500_nm": 26}, "structure": {"cell": {"a": 4.648, "c": 10.713}, "sites": [["Sr", "2g", 0, 0.5, 0.2416], ["Pt", "1a", 0, 0, 0], ["Pt", "1b", 0.5, 0.5, 0], ["Pt", "2g", 0, 0.5, 0.6287], ["In", "1c", 0.5, 0.5, 0.5], ["Sb", "1d", 0, 0, 0.5], ["Sb", "2g", 0, 0.5, 0.874]], "relaxed_in": "r²SCAN", "starting_structure": "a calculated one from the Alexandria database"}, "ground_state": {"method": "r²SCAN", "program": "dft", "energy_above_hull_meV_per_atom": 18, "magnetic_order": "none"}, "notes_on_the_results": {"notes": ["The free electrons' plasma energy is 4.58 eV (4.9 across c and 3.8 along c). The plasmon is given for light polarised across c, where the crystal conducts best. That polarisation's ε₁ first rises through zero at 3.01 eV, but with an ε₂ of 8.0 that is too damped to count as a plasmon. The lowest zero that is sharp, or has little loss, is the plasmon at 13.16 eV. By axis, the lowest plasmons are: none under 8 eV (a zero at 3.01 eV is too damped) across c and 2.70 eV along c.", "For light polarised across c, the ε₂ of the transitions between bands is already over 1 at 0.3 eV, the lowest energy that is looked at, so no onset is given. A clear window, in which it stays under 1 just above the plasmon, is looked for only where the plasmon lies under 5 eV.", "At 633 nm, by axis, ε is −0.61 + 15i across c and −7.1 + 11i along c. Depending on the polarisation, it reflects 50% across c and 61% along c, a contrast of 10 points by the unrounded values.", "Between 0.5 and 5 eV, a small sphere of it in water absorbs with its most prominent peak at 2.56 eV, where its cross-section for each volume is 37 μm² per μm³ and ε is −1.9 + 4.0i for the polarisation that absorbs most. By 5 eV that cross-section has risen further, to 50. The sphere's plasmon needs ε₁ near −3.5 and a small ε₂.", "From 6.62 eV to 7.69 eV, ε₁ is negative for one polarisation and positive for another, and that is the widest of several such stretches. But to count as hyperbolic it has to be larger in size than ε₂ in both, and no such range is 0.05 eV wide. Within that stretch it comes nearest at 7.58 eV, where ε is −0.68 + 5.8i across c and 0.70 + 6.1i along c."]}, "run_times": {"this_property": ["r²SCAN single point with independent-particle optics (10 atoms, 256 k-points, 128-point k-mesh for the optics, 173 bands, k·p interpolation between the k-points): 2.5 min on 4 vCPUs (AMD EPYC)."]}}